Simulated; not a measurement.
{"fragment": "SiCl", "formula": "SiCl", "covered_by": "Si*, 15 in the cell, or 13.0 a nm²", "face": "NiSi(111)", "about": "Part of a network of reactions for the thermal atomic layer deposition of NiSi on itself. The slab was cut from the crystal at rev-vdW-DF2's lattice (a = 5.156, b = 3.364, c = 5.600 Å), and is 8.2 Å thick, with its lowest 57% of atoms held and Ni and Si outermost. In rev-vdW-DF2 it had the lowest surface energy, by only 1 to 3%, of 39 endings of 9 low-index faces that aren't polar, each in its smallest cell, at chemical potentials midway between those of the film's equilibria with its two neighbouring solids. In rev-vdW-DF2's tests of this slab with Cl, CO and an adatom, a finer k-mesh than the energies' moved an energy of adsorption by up to 0.01 eV (0.8%), a wider cell (where the site was the same) by 0.009 eV (0.7%), and more held layers by 0.03 eV (2.3%), where the percentages are of those energies' mean size.", "method": "Plane-wave PAW DFT in our DFT code. rev-vdW-DF2 made the structures and vibrations, from starts that learned potentials proposed, and r²SCAN+rVV10, optB88-vdW and RPBE are single points on those structures. optB88-vdW is close kin to rev-vdW-DF2, so their agreement shows little. RPBE has no dispersion, so it binds large fragments too weakly, to the slab and to each other. A star marks what is adsorbed. Energies are electronic, with no zero-point energy unless they say so. PET-MAD ran with D3 dispersion. The slab is Ni42Si48, with its lowest 51 atoms held, in a cell of 1.16 nm² by 27.5 Å, with a dipole correction. Its k-mesh is 2×2 shifted for structures and 3×3 shifted for energies, which are extrapolated from a Gaussian smearing of 0.2 eV. Each energy had a search for lower electronic states. rev-vdW-DF2's also tested for a magnet, and the other methods have spin only where it found one. In a bond or a structure the slab's atoms are marked (s) and the layer's (l), and z is from the slab's highest atom under the layer alone. Atoms count as bonded within 1.22 times the sum of their covalent radii plus 0.1 Å, and hollows of different stacking aren't told apart. Wavenumbers are with the slab held still, so by the reduced mass the stretch of a bond to one of its atoms is too low, by up to about half where that atom is much the lighter. The layer is held still too, so the stretch of a heavy atom's bond to one of its light atoms can be several times too low. The layer serves as the surface. Its atoms stay near their places in the lowest arrangement found in which all touch the slab, and none of the slab's moves by over about 1.8 Å. Each energy is taken against that layer alone. Whatever the equation names is added to the whole layer. Whether such a layer would form, or last at a process's temperature, isn't tested here.", "the_layer_alone_in_rev-vdW-DF2": {"copies_by_their_bonds": {"Si to 2 Si": 6, "Si to 2 Ni and 1 Si": 3, "Si to 1 Ni and 2 Si": 3, "Si to 1 Ni and 1 Si": 3}, "contacts_of_bonding_length_between_copies": {"Si–Si": 21}}, "known_errors": ["Against 9 binding energies of H, O and small molecules on Ru, Rh and Ir, derived from measurements, the mean absolute error was 0.33 eV (29% of the mean size) in rev-vdW-DF2, 0.49 (43%) in r²SCAN+rVV10, 0.33 (29%) in optB88-vdW and 0.29 (25%) in RPBE. In rev-vdW-DF2, all of them were too strong. RPBE's error is mostly that of NH₃ and two alkanes, which it binds too weakly or not at all. In rev-vdW-DF2, 7 differences between them of over 0.2 eV (0.61 on average) were 25% off, and 100% had the right sign. So rev-vdW-DF2 missed our pass mark (0.2 eV and 25%, with differences under 50% off and 85% right in sign). Trends between faces are barely tested. No measured case had a halogen, a precursor or a large ligand, or was on Mo or a compound.", "That check is of clean faces. Among spectators only two values were checked, water's binding among O on Ru and CO's barrier to burning among O on Rh (with 0.44 of a layer, against the measured 0.5), and the mean absolute error was 0.18 eV (20% of the mean size) in rev-vdW-DF2, 0.33 (37%) in r²SCAN+rVV10, 0.18 (21%) in optB88-vdW and 0.27 (30%) in RPBE. These are too few for a pass.", "A lower arrangement may exist. A fragment that is no step's reactant has seldom had such a start.", "Of 161 random states and tops on covered faces, a search twice as long from another seed found one lower by over 0.1 eV for 29 (18%), by 1.12 eV at most, and only a higher one for 25. It found one for 1 of the 2 that had none.", "In 14 random cases with no spin in the narrower cells, VASP's r²SCAN+rVV10 gave the saddles' heights over their two ends within 0.008 eV of this program's on average (1.0% of their mean size), and 0.04 eV at worst."], "search": "The learned potential PET-MAD relaxed 40 starts, and then 16 changes to the lowest. Another learned potential relaxed the lowest again, with more starts. DFT relaxed 2 of the proposed structures.", "reaction": "SiH4(g) + HCl(g) → SiCl* + 2.5 H2(g)", "its_energy_eV": {"covered": {"rev-vdW-DF2": -1.14, "r²SCAN+rVV10": -1.09, "optB88-vdW": -1.16, "RPBE": -0.66, "range": "0.50 eV, 49% of their mean size (0.07 eV without RPBE)", "signs": "agree"}, "clean": {"rev-vdW-DF2": -1.88, "r²SCAN+rVV10": -2.06, "optB88-vdW": -1.77, "RPBE": -1.41}}, "rise_from_the_clean_face_eV": {"rev-vdW-DF2": 0.74, "r²SCAN+rVV10": 0.97, "optB88-vdW": 0.61, "RPBE": 0.75, "range": "0.36 eV, 47% of their mean size (0.36 eV without RPBE)", "signs": "agree"}, "in_rev-vdW-DF2": {"bonded": "Si to 3 Si", "bonded_on_the_clean_face": "Si to 2 Ni and 3 Si", "bonds_to_the_slab_Å": {"Si1–Si(l)": [2.34, 2.34, 2.38]}, "own_bonds_Å": {"Si1–Cl2": 2.08}, "bader_charge_e": -0.05, "bader_charges_e": {"Si1": 0.69, "Cl2": -0.74}, "work_function_eV": {"the_layer_alone": 4.43, "with_it": 4.62}, "wavenumbers_cm-1": "61 66 174 300 338 526", "structure_Å": "Si1 0.00 0.00 3.03; Cl2 0.43 0.11 5.07; Si(l) 0.70 -1.93 1.91; Si(l) 1.56 1.08 1.65; Si(l) -2.16 0.18 2.03"}, "run_times": ["a search for a fragment's layers with the learned potential PET-MAD (111 atoms): 1,681 s on 16 vCPUs (AMD EPYC).", "anneals by molecular dynamics, and relaxations with a learned potential, and not DFT (105 atoms): 44 s on one shared H100.", "relaxations with a learned potential, and not DFT, 2 runs (105 to 107 atoms): 4 to 6 s each on one shared H100.", "rev-vdW-DF2 relaxation of a slab in our DFT code, 6 runs (105 to 107 atoms): 53 to 119 s each on 16 vCPUs (AMD EPYC, Intel Xeon).", "rev-vdW-DF2 single point on a slab in our DFT code, with a search for lower electronic states, 4 runs (105 to 107 atoms): 46 to 740 s each on 16 vCPUs (AMD EPYC, Intel Xeon).", "a search for a fragment's poses with the learned potential PET-MAD (107 atoms): 162 s on 16 vCPUs (AMD EPYC).", "r²SCAN+rVV10 single point on a slab in our DFT code, with a search for lower electronic states, 2 runs (105 to 107 atoms): 165 to 355 s each on 16 vCPUs (AMD EPYC, Intel Xeon).", "optB88-vdW single point on a slab in our DFT code, with a search for lower electronic states, 2 runs (105 to 107 atoms): 56 to 111 s each on 16 vCPUs (AMD EPYC, Intel Xeon).", "RPBE single point on a slab in our DFT code, with a search for lower electronic states, 2 runs (105 to 107 atoms): 66 to 190 s each on 16 vCPUs (Intel Xeon).", "rev-vdW-DF2 force constants of an adsorbate by finite differences in our DFT code (107 atoms): 582 s on 16 vCPUs (Intel Xeon)."]}